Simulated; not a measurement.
{"formula": "Zn2MnWO6", "space_group": "P2_1/c", "property": "altermagnetism and spin splitting", "method": {"name": "r²SCAN+U (U = 1.7 eV on Mn and 3 eV on W)", "program": "dft", "known_error": "Its classing of a given order agreed with a second analysis for all 137 antiferromagnets in our tests, so it is as sure as the calculated order and structure."}, "notes": ["In the calculated order, spins are opposed in half of the Mn–Mn pairs at 5.24 Å and in all at 5.35 Å. The real crystal's pattern can be another.", "The values leave out spin–orbit coupling.", "The remaining notes are on the crystal's structure and ground state.", "In our tests on oxides of divalent Mn or Ni, the gap in r²SCAN with a U was mostly too narrow, by up to 1.8 eV.", "With spin–orbit coupling a gap in r²SCAN+U is usually too narrow, so it needn't be nearer the real one than the gap without.", "r²SCAN+U can choose the wrong magnetic order, or give one to a crystal that really has none."], "caution": "The crystal's structure or ground state is in some doubt; see the notes after the results.", "values": {"is_altermagnet": false, "largest_spin_moment_within_a_sphere_μB": 4.12, "best_other_order_less_best_altermagnet_meV_per_magnetic_atom": -2.5}, "structure": {"cell": {"a": 5.244, "b": 5.235, "c": 9.324, "beta": 122.7}, "sites": [["Zn", "4e", 0.2231, 0.0249, 0.7384], ["Mn", "2a", 0, 0, 0], ["W", "2d", 0.5, 0, 0.5], ["O", "4e", 0.1541, 0.1044, 0.2729], ["O", "4e", 0.234, 0.6607, 0.0524], ["O", "4e", 0.4469, 0.191, 0.0881]], "relaxed_in": "r²SCAN+U (U = 1.7 eV on Mn and 3 eV on W)", "starting_structure": "a calculated one from the Alexandria database"}, "ground_state": {"method": "r²SCAN+U", "program": "dft", "energy_above_hull_meV_per_atom": 101, "magnetic_order": "antiferromagnetic"}, "notes_on_the_results": {"notes": ["It isn't an altermagnet, since a translation takes one spin's atoms to the other's, which makes the two spins' bands the same at every k-point. Of the orders that were searched, the best altermagnet lies 2.5 meV per Mn higher. That compares the best order of each sort on the structure and k-points of the search's rougher runs, and so leaves out what each gains by relaxing.", "The remaining notes are on the crystal's structure and ground state.", "Another structure of this formula, one from the Materials Project in space group R3, lies 32 meV per atom below the crystal.", "The ground state's band edges weren't searched for again with spin–orbit coupling, so its gap with that may be too wide."]}}